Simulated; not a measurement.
{"reaction": "Rh(C5Me5)(chd) + NH3 → Rh(NH2)(chd) + C5Me5H", "what": "Exchange of C5Me5 in (1,3-cyclohexadiene)(pentamethylcyclopentadienyl)rhodium with NH3, in the gas", "ligands": {"C5Me5": "pentamethylcyclopentadienyl", "chd": "1,3-cyclohexadiene", "NH2": "amido"}, "about": "Each species is calculated as one uncharged molecule in vacuum, in its lowest form found, whatever its form in a real solid, liquid or vapour. Molecules are chosen to fill series, and some have never been made.", "series": ["Exchange of X in Rh(chd)X with NH3, in the gas"], "method": {"program": "The DFT code, in Gaussian basis sets, with all electrons and scalar relativity (X2C).", "structures": "Shapes, conformers and spins were searched with the learned potential OrbMol-v2. The lowest few of each spin were then relaxed in PBE0-D3(BJ), which also gave the harmonic vibrations. That used x2c-TZVPPall on C and H, and the energies' basis on other atoms.", "energies": "Single points on those structures, each with a search for lower electronic states, in x2c-TZVPPall (quadruple zeta from K on) with added diffuse functions, and with no counterpoise correction. Open shells are unrestricted, and so is a singlet where that lowers it. Each species has the spin that is lowest in ωB97M-V, which is the main method. ωB97M(2) is a double hybrid. Its second-order term can fail badly for a partly filled d shell, above all in the first row.", "CCSD(T)": "On restricted Hartree–Fock orbitals, in x2c-TZVPPall, plus MP2's change on going to x2c-QZVPPall with added diffuse functions. Hf to Hg instead have cc-pwCVTZ-PP and cc-pwCVQZ-PP, with core potentials. The valence is correlated, with any shells just under it, and the rest is frozen. It isn't extrapolated to a complete basis.", "thermal_terms": "An ideal gas at 1 bar, of rigid rotors with PBE0-D3(BJ)'s unscaled harmonic vibrations. The entropy of modes under about 100 cm⁻¹ is damped by Grimme's formula. Only one conformer counts, so entropies and free energies of floppy molecules are rough. All the methods share these terms, and the spin–orbit shift.", "charges_and_bond_orders": "Intrinsic charges and spin populations come from the DFT code's own form of intrinsic atomic orbitals, and bond orders are Wiberg–Mayer indices in similar orbitals.", "spin_orbit_coupling": "Its shift is that of self-consistent two-component PBE0, in a triple-zeta basis with spin–orbit core potentials on heavy atoms. A light degenerate radical has its first-order lowering instead, and a free F, Cl or Br atom has its hydride's shift plus that lowering (an atom's from the DFT code's built-in PBE atom)."}, "check_against_measurements": "This reaction counts as unchecked, as the check had too few cases like it. On 30 measured exchange enthalpies (nearly all the mean, per ligand, of replacing all of a centre's halides, methyls or hydrides with HF or water), ωB97M-V is off by a mean of 5 kJ/mol (11%), and passes the marks that were set beforehand.", "check_of_the_search": "Of 139 random reactions that were searched again, with 2.5 times the effort and other random starts, 0 of 263 species and 2 of 32 saddles came out over 4 kJ/mol lower. The largest fall in a barrier was 41 kJ/mol (13%). The reaction enthalpies moved by a mean of 0.1 kJ/mol (0.04%). That leaves out 1 whose repeat hadn't ended.", "products_less_reactants": {"enthalpy_at_298_K_kJ_per_mol": {"ωB97M-V": 212.1, "PBE0-D3(BJ)": 205.4, "r²SCAN-D4": 195.4, "ωB97M(2)": 234.0, "CCSD(T)": 217.6}, "agreement": "The 5 values agree on its sign. They span 39 kJ/mol, or 18% of ωB97M-V's.", "its_parts_kJ_per_mol": {"ωB97M-V electronic energy": 214.4, "spin–orbit shift": -0.1, "PBE0-D3(BJ) zero-point energy": 1.5, "heating to 298 K": -3.7}, "PBE0-D3(BJ)_entropy_at_298_K_J_per_mol_K": 52, "ωB97M-V_Gibbs_energy_at_1_bar_kJ_per_mol": {"298 K": 197, "500 K": 185, "700 K": 174}, "D3(BJ)_dispersion's_part_of_PBE0's_value_kJ_per_mol": 24.2}, "barrier": {"path": "One step, in the reactant's spin, in which one molecule of the co-reactant binds to the centre, and passes a hydrogen to the leaving ligand's donor atom. No other mechanism was searched, and one may be faster. Any complex of the two reactants isn't calculated here. Where a Lewis acid meets a base such as NH3 or H2O, the barrier from their complex can be higher by 100 kJ/mol or more.", "search": "It's the lowest found in 24 tries with the learned potential OrbMol-v2, refined in PBE0-D3(BJ). Only the potential's own saddle, which lies close by, was followed downhill to both sides.", "check_against_measurements": "This kind of step is unchecked, as the check had no such case. A check on 9 measured activation energies (of β-hydride elimination from alkyls of B, Al and Ga, and of the decay of SiH4, Si2H6 and GeH4) missed its marks, as only 5 gave a saddle in PBE0. With ωB97M-V added for such saddles, 9 of the same cases give one, and ωB97M-V is off by a mean of 10 kJ/mol (6.3%), and most on Si2H6, whose saddle lies under its products. Its changes between like molecules are 83% off, and too few are clear for a verdict.", "notes": ["In enthalpy the saddle lies below the separate products, so parting those takes more than this barrier."], "from_the_separate_reactants_to_the_saddle_without_tunnelling": {"enthalpy_at_298_K_kJ_per_mol": {"ωB97M-V": 190.0, "PBE0-D3(BJ)": 176.9, "r²SCAN-D4": 157.7, "ωB97M(2)": 196.8}, "agreement": "The 4 values agree on its sign. They span 39 kJ/mol, or 21% of ωB97M-V's.", "its_parts_kJ_per_mol": {"ωB97M-V electronic energy": 198.5, "spin–orbit shift": -0.2, "PBE0-D3(BJ) zero-point energy": -3.6, "heating to 298 K": -4.7}, "PBE0-D3(BJ)_entropy_at_298_K_J_per_mol_K": -154, "ωB97M-V_Gibbs_energy_at_1_bar_kJ_per_mol": {"298 K": 236, "500 K": 268, "700 K": 300}, "D3(BJ)_dispersion's_part_of_PBE0's_value_kJ_per_mol": -16.2}, "saddle_in_PBE0-D3(BJ)": {"imaginary_wavenumber_cm⁻¹": 562, "breaking": [{"bond": "N–H", "length_Å": 1.49, "order": 0.3}, {"bond": "Rh–C", "length_Å": 3.085, "order": 0.02}], "forming": [{"bond": "C–H", "length_Å": 1.232, "order": 0.55}, {"bond": "Rh–N", "length_Å": 2.062, "order": 0.51}], "moving_hydrogen's_intrinsic_charge_e": 0.24, "centre's_intrinsic_charge_e": 0.66, "atoms_Å": "Rh 0.000 0.000 0.000; C 0.520 -3.128 3.248; C 0.520 -1.887 2.385; C 1.403 -1.808 1.211; C 1.817 -2.998 0.420; C 1.936 -0.525 1.114; C 3.210 -0.186 0.408; C 1.361 0.270 2.201; C 1.717 1.695 2.471; C 0.580 -0.553 2.978; C -0.208 -0.177 4.180; H 0.305 -4.019 2.654; H 1.481 -3.289 3.748; H -0.250 -3.065 4.019; H 0.961 -3.630 0.171; H 2.516 -3.624 0.987; H 2.307 -2.716 -0.512; H 3.268 -0.644 -0.579; H 3.346 0.887 0.287; H 4.061 -0.558 0.990; H 1.784 2.277 1.551; H 2.688 1.772 2.971; H 0.980 2.179 3.112; H -1.261 -0.445 4.052; H 0.147 -0.711 5.067; H -0.154 0.890 4.393; C 0.334 -0.057 -2.929; C 1.438 0.904 -2.479; C 1.106 1.531 -1.150; C -0.202 1.926 -0.827; C -1.247 1.057 -1.252; C -0.772 -0.120 -1.910; H -0.082 0.244 -3.898; H 0.736 -1.063 -3.072; H 2.391 0.379 -2.395; H 1.596 1.691 -3.226; H 1.907 2.100 -0.692; H -0.411 2.750 -0.154; H -2.282 1.229 -0.986; H -1.503 -0.906 -2.074; N -1.415 -1.327 0.699; H -0.579 -1.805 1.835; H -2.334 -0.905 0.794; H -1.544 -2.120 0.077"}}, "rates": {"method": "Transition-state theory for this one path, with no tunnelling or recrossing, for a free precursor molecule in 100 Pa of the co-reactant. It's capped where the step or its reverse would outrun the collisions of hard spheres 5 Å across. Where the two bind by over about 90 kJ/mol, most of the precursor can be held as their complex, and reacts more slowly than this. It's the forward rate alone, in the high-pressure limit, so a small molecule at a reactor's pressure can be far slower, and a surface far faster. The rates aren't checked against measurements, and an error of 10 kJ/mol changes one 8-fold at 300 °C. The methods share their entropies, whose error can be tenfold too, and isn't in the spread.", "200 °C": {"log10_of_the_rate_per_s": {"ωB97M-V": -19.1, "PBE0-D3(BJ)": -17.7, "r²SCAN-D4": -15.6, "ωB97M(2)": -19.9}, "spread_across_methods_in_powers_of_ten": 4.3, "in_ωB97M-V": {"set_by": "the saddle", "ΔH_kJ_per_mol": 190, "log10_of_the_prefactor_of_exp(−ΔH/RT)_per_s": 1.9}}, "300 °C": {"log10_of_the_rate_per_s": {"ωB97M-V": -15.4, "PBE0-D3(BJ)": -14.2, "r²SCAN-D4": -12.5, "ωB97M(2)": -16.0}, "spread_across_methods_in_powers_of_ten": 3.6, "in_ωB97M-V": {"set_by": "the saddle", "ΔH_kJ_per_mol": 191, "log10_of_the_prefactor_of_exp(−ΔH/RT)_per_s": 2.0}}, "400 °C": {"log10_of_the_rate_per_s": {"ωB97M-V": -12.8, "PBE0-D3(BJ)": -11.8, "r²SCAN-D4": -10.3, "ωB97M(2)": -13.3}, "spread_across_methods_in_powers_of_ten": 3.0, "in_ωB97M-V": {"set_by": "the saddle", "ΔH_kJ_per_mol": 192, "log10_of_the_prefactor_of_exp(−ΔH/RT)_per_s": 2.1}}}, "species": [{"species": "Rh(C5Me5)(chd)", "name": "(1,3-cyclohexadiene)(pentamethylcyclopentadienyl)rhodium", "formula": "C16H23Rh", "spin": "singlet", "spins_tried": ["singlet", "triplet"], "starts_relaxed": {"by the learned potential": 54, "by DFT, until clearly higher": 3}, "in_PBE0-D3(BJ)": {"bonds_to_the_centre": [{"ligand": "C5Me5", "count": 1, "binds": "by 5 of its 5 possible donor atoms", "distances_Å": {"Rh–C": [2.191, 2.191, 2.205, 2.208, 2.258]}, "sum_of_those_bonds'_orders": 1.14, "ligand's_intrinsic_charge_e": -0.3}, {"ligand": "chd", "count": 1, "binds": "by 4 of its 4 possible donor atoms", "distances_Å": {"Rh–C": [2.093, 2.094, 2.127, 2.128]}, "sum_of_those_bonds'_orders": 1.77, "ligand's_intrinsic_charge_e": -0.39}], "angles_degrees": {"C5Me5–Rh–chd": [177]}, "centre's_charge_e": {"intrinsic": 0.69, "Bader": 0.47}, "dipole_moment_D": 1.39, "highest_filled_level_eV": -5.11, "orbital_gap_eV": 4.8, "zero_point_energy_kJ_per_mol": 912.3, "entropy_at_298_K_J_per_mol_K": 571, "strongest_harmonic_infrared_bands_[cm⁻¹,km/mol]": [[3019, 160], [3036, 234], [3081, 35], [3106, 43], [3137, 119]], "atoms_Å": "Rh 0.000 0.000 0.000; C -0.731 -2.787 1.637; C 0.157 -1.598 1.511; C 1.369 -1.544 0.736; C 1.939 -2.662 -0.065; C 1.960 -0.270 0.942; C 3.264 0.196 0.395; C 1.117 0.467 1.847; C 1.412 1.825 2.385; C 0.031 -0.372 2.227; C -1.035 -0.037 3.211; H -0.782 -3.346 0.702; H -0.368 -3.473 2.410; H -1.748 -2.499 1.905; H 1.154 -3.282 -0.499; H 2.567 -3.310 0.556; H 2.555 -2.291 -0.884; H 3.486 -0.277 -0.561; H 3.268 1.275 0.238; H 4.084 -0.040 1.081; H 1.908 2.448 1.641; H 2.069 1.771 3.259; H 0.500 2.339 2.691; H -1.970 -0.546 2.976; H -0.745 -0.336 4.224; H -1.237 1.034 3.231; C -0.177 -0.327 -2.990; C 0.483 1.038 -2.787; C 0.157 1.579 -1.417; C -1.166 1.494 -0.890; C -1.780 0.225 -1.079; C -0.956 -0.720 -1.759; H -0.838 -0.318 -3.866; H 0.579 -1.091 -3.188; H 1.568 0.957 -2.885; H 0.160 1.749 -3.559; H 0.734 2.450 -1.115; H -1.627 2.267 -0.288; H -2.735 -0.020 -0.630; H -1.298 -1.752 -1.740"}}, {"species": "NH3", "name": "ammonia", "formula": "H3N", "smiles": "N", "spin": "singlet"}, {"species": "Rh(NH2)(chd)", "name": "amido(1,3-cyclohexadiene)rhodium", "formula": "C6H10NRh", "spin": "singlet", "spins_tried": ["singlet", "triplet"], "starts_relaxed": {"by the learned potential": 54, "by DFT, until clearly higher": 2}, "in_PBE0-D3(BJ)": {"bonds_to_the_centre": [{"ligand": "NH2", "count": 1, "distances_Å": {"Rh–N": 1.904}, "bond_order": 0.82, "relaxed_force_constant_N_per_m": 325, "ligand's_intrinsic_charge_e": -0.39}, {"ligand": "chd", "count": 1, "binds": "by 4 of its 4 possible donor atoms", "distances_Å": {"Rh–C": [2.062, 2.075, 2.093, 2.106]}, "sum_of_those_bonds'_orders": 2.09, "ligand's_intrinsic_charge_e": -0.15}], "angles_degrees": {"N–Rh–chd": [159]}, "centre's_charge_e": {"intrinsic": 0.54, "Bader": 0.53}, "dipole_moment_D": 0.9, "highest_filled_level_eV": -5.89, "orbital_gap_eV": 4.78, "zero_point_energy_kJ_per_mol": 394.9, "entropy_at_298_K_J_per_mol_K": 377, "strongest_harmonic_infrared_bands_[cm⁻¹,km/mol]": [[404, 53], [578, 22], [610, 72], [673, 36], [3032, 71]], "atoms_Å": "Rh 0.000 0.000 0.000; N -1.752 -0.716 0.210; H -2.108 -0.878 1.144; H -2.470 -0.947 -0.461; C 0.528 1.003 -2.657; C 1.202 -0.374 -2.592; C 1.549 -0.736 -1.169; C 2.073 0.242 -0.279; C 1.427 1.496 -0.327; C 0.362 1.582 -1.273; H 1.111 1.701 -3.269; H -0.453 0.925 -3.129; H 0.539 -1.141 -2.996; H 2.112 -0.399 -3.204; H 1.862 -1.763 -1.006; H 2.764 -0.001 0.518; H 1.613 2.254 0.423; H -0.292 2.445 -1.195"}}, {"species": "C5Me5H", "name": "pentamethylcyclopentadiene", "formula": "C10H16", "smiles": "CC1=C(C)C(C)C(C)=C1C", "spin": "singlet"}], "run_times": ["search over shapes, conformers and spins, with the learned potential OrbMol-v2, 4 runs (4 to 40 atoms): 11 to 345 s each on 4 vCPUs (AMD EPYC).", "PBE0-D3(BJ) relaxations and vibrations, in the DFT code (40 atoms): 626 s on 16 vCPUs (AMD EPYC).", "single points in four functionals, with PBE0's charges and bond orders, in the DFT code, 2 runs (40 to 44 atoms): 489 to 631 s each on 16 vCPUs (AMD EPYC).", "PBE0-D3(BJ) relaxations and vibrations, in the DFT code (4 atoms): 7 s on 4 vCPUs (AMD EPYC).", "single points in four functionals, with PBE0's charges and bond orders, in the DFT code (4 atoms): 15 s on 4 vCPUs (AMD EPYC).", "PBE0-D3(BJ) relaxations and vibrations, in the DFT code, 2 runs (18 to 26 atoms): 76 to 288 s each on 8 vCPUs (AMD EPYC).", "single points in four functionals, with PBE0's charges and bond orders, in the DFT code, 2 runs (18 to 26 atoms): 93 to 317 s each on 8 vCPUs (AMD EPYC).", "PBE0 single points without and with spin–orbit coupling, in the DFT code, 2 runs (40 to 44 atoms): 42 to 69 s each on 16 vCPUs (AMD EPYC).", "CCSD(T) in a triple-zeta basis, and MP2 in a quadruple-zeta one, in the DFT code (40 atoms): 275 s on one H200.", "PBE0 single points without and with spin–orbit coupling, in the DFT code (4 atoms): 3 s on 4 vCPUs (AMD EPYC).", "CCSD(T) in a triple-zeta basis, and MP2 in a quadruple-zeta one, in the DFT code (4 atoms): 3 s on 4 vCPUs (AMD EPYC).", "PBE0 single points without and with spin–orbit coupling, in the DFT code, 2 runs (18 to 26 atoms): 14 to 16 s each on 8 vCPUs (AMD EPYC).", "CCSD(T) in a triple-zeta basis, and MP2 in a quadruple-zeta one, in the DFT code (18 atoms): 437 s on 16 vCPUs (AMD EPYC).", "CCSD(T) in a triple-zeta basis, and MP2 in a quadruple-zeta one, in the DFT code (26 atoms): 394 s on 32 vCPUs (AMD EPYC).", "search for the saddle point, with the learned potential OrbMol-v2 (44 atoms): 1,648 s on 4 vCPUs (AMD EPYC).", "PBE0-D3(BJ) saddle search and vibrations, in the DFT code (44 atoms): 888 s on 16 vCPUs (AMD EPYC)."]}